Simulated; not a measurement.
{"formula": "Rb3La3PaSe8", "space_group": "R-3m", "property": "effective masses", "method": {"name": "r²SCAN+rVV10 without spin–orbit coupling or phonons, as the bare bands' conductivity masses, averaged over each edge's carriers at 300 K", "program": "The DFT code and BoltzTraP2 26.3.1", "known_error": "We have no test on magnets or on bands as narrow as its holes', whose masses depend strongly on the functional, and whose real carriers often hop as small polarons."}, "notes": ["A carrier's mass is the harmonic mean over directions.", "The distance to the next band is the least at one k-point, among the states within 0.1 eV of the edge.", "The masses are averaged over magnetic domains.", "The moments are held in their order, which a real crystal may have lost at 300 K. Another order, even of nearly the same energy, can halve or double a heavy mass.", "Values are capped at 50 mₑ. A heavier mass is only rough, and the interpolation's noise can make it far too light.", "In reality an actinide's 5f bands are much changed by spin–orbit coupling and by correlation, which are left out, so the figures for any edge that is made of them are only a rough guide.", "The remaining notes are on the crystal's structure and ground state.", "Few compounds of Pa have been made, so a missing competing phase is likelier than usual.", "A partly filled 5f shell has several states in r²SCAN, and a calculation can end in one that is up to 0.1 eV per atom above the lowest, with another gap and another ranking of the magnetic orders.", "r²SCAN puts the filled 5f levels of protactinium too high and the empty ones too low, so the real gap may be much wider than r²SCAN's.", "With spin–orbit coupling a gap in r²SCAN+rVV10 is usually too narrow, so it needn't be nearer the real one than the gap without.", "r²SCAN+rVV10 can choose the wrong magnetic order, or give one to a crystal that really has none."], "caution": "Some of these results are doubtful; see the notes after them.", "structure": {"cell": {"a": 8.769, "c": 23.9}, "sites": [["Rb", "9d", 0.5, 0, 0.5], ["La", "9e", 0.5, 0, 0], ["Pa", "3a", 0, 0, 0], ["Se", "6c", 0, 0, 0.2653], ["Se", "18h", 0.1596, 0.8404, 0.0655]], "relaxed_in": "r²SCAN+rVV10", "starting_structure": "a calculated one from the Alexandria database"}, "values": {"electron_mass_mₑ": 1.9, "electron_masses_by_direction_mₑ": {"in the ab plane": 1.9, "along c": 1.9}, "electron_density_of_states_mass_mₑ": 1.4, "effective_density_of_conduction_states_at_300_K_per_cm3": 4e+19, "distance_to_the_next_conduction_band_of_its_spin_eV": 0.06, "hole_mass_mₑ": "over 50", "hole_masses_by_direction_mₑ": {"in the ab plane": "over 50", "along c": "over 50"}, "hole_density_of_states_mass_mₑ": 16, "effective_density_of_valence_states_at_300_K_per_cm3": 1.6e+21, "distance_to_the_next_valence_band_of_its_spin_eV": 1.85}, "ground_state": {"method": "r²SCAN+rVV10", "program": "dft", "energy_above_hull_meV_per_atom": 22, "magnetic_order": "antiferromagnetic", "kind_of_order_is_decided_in_this_method": false}, "notes_on_the_results": {"notes": ["Holes: 810 mₑ in the ab plane and 2400 along c, with a harmonic mean of 1000. Their density-of-states mass, with all bands and valleys, is 16.3 mₑ. At the edge's own wavevector, the next band of its spin lies 1.86 eV lower. Among the states within 0.1 eV of the edge, that vertical distance falls to about 1.85 eV.", "The gap of these bands, 0.79 eV, is well under HSE06's, 2.07, so their edges may be other states than the real ones, or have other shapes.", "The magnetic cell is twice as large as the crystal's primitive cell. That folds the bands, so the next band can be the same one, brought from another wavevector.", "The remaining notes are on the crystal's structure and ground state.", "The ground state's moments on protactinium are the spins alone, without the orbital moments that spin–orbit coupling brings. The real moments on protactinium, and their order, may be quite different, or they may vanish.", "The magnetic order is undecided, since the lowest states are too close to rank with confidence. The spins lie 8.8 Å or more apart and hardly couple, so they would be paramagnetic at all but the lowest temperatures.", "The ground state's band edges weren't searched for again with spin–orbit coupling, so its gap with that may be too wide."]}, "run_times": {"this_property": ["r²SCAN+rVV10 single point with band energies, 6 runs (30 atoms, 54 k-points, spin-polarised): from 70 s (bands at 1 k-point) to 9.2 min (bands at 320 k-points) on 16 vCPUs, summing to 25 min.", "BoltzTraP2, band interpolation and Boltzmann transport (30 atoms, 16 bands, 158 irreducible k-points): 3 s on 4 vCPUs (AMD EPYC).", "Together these used 6.7 vCPU-hours."]}}